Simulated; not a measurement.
{"formula": "RbTl2ZrI8", "space_group": "P-1", "property": "plasma frequency and Fermi velocity", "method": {"name": "r²SCAN+rVV10", "program": "The DFT code and BoltzTraP2 26.3.1", "known_error": "In our tests on 28 metals, its plasma frequencies missed the measured ones by 13% in the median and were mostly too high, most of all in the magnets Fe and FeSn, at 1.7 and 2.6 times the measured."}, "notes": ["BoltzTraP2 interpolated the bands from 580 irreducible k-points. The sums over the Fermi surface are at 300 K, without spin–orbit coupling. The plasma frequency is Drude's, unscreened. All electrons are taken to have one mean free path λ, which isn't calculated. Correlations that make electrons heavier are left out."], "caution": "Some of these results are doubtful; see the notes after them.", "values": {"plasma_frequency_eV": 2.07, "rms_fermi_velocity_1e5_m_per_s": 12.5, "resistivity_times_mean_free_path_1e-16_ohm_m2": 142, "lowest_plasma_frequency_eV": 0.03, "highest_plasma_frequency_eV": 3.59, "resistivity_times_mean_free_path_along_best_axis_1e-16_ohm_m2": 47.3, "resistivity_times_mean_free_path_along_worst_axis_1e-16_ohm_m2": null}, "structure": {"cell": {"a": 6.546, "b": 7.849, "c": 9.882, "alpha": 90.02, "beta": 70.82, "gamma": 90.81}, "sites": [["Rb", "1a", 0, 0, 0], ["Tl", "2i", 0.3122, 0.5128, 0.3186], ["Zr", "1b", 0, 0, 0.5], ["I", "2i", 0.1889, 0.2559, 0.6288], ["I", "2i", 0.1768, 0.7498, 0.6367], ["I", "2i", 0.2495, 0.5004, -0.0051], ["I", "2i", 0.3702, 0.9943, 0.2414]], "relaxed_in": "r²SCAN+rVV10", "starting_structure": "a calculated one from the Alexandria database"}, "ground_state": {"method": "r²SCAN+rVV10", "program": "dft", "energy_above_hull_meV_per_atom": 30, "magnetic_order": "none"}, "notes_on_the_results": {"notes": ["The plasma frequency is 3.59 eV along a and 0.03 across that direction, with a root mean square of 2.07. On their own k-mesh, these sums have 0.042 states per eV and atom at the Fermi level.", "The resistivity times λ is 47.3 × 10⁻¹⁶ Ω m² along a and over 100000 across that direction, with a harmonic mean of 142. A product of over 999 isn't given as a value, since it is only rough, and the k-mesh's noise can make it far too low.", "A plasma frequency under 0.2 eV may be mostly the k-mesh's noise.", "Its free electrons move almost only along one direction. Such a metal often opens a gap by a Peierls distortion, which needs a larger cell or less symmetry than the relaxation allows.", "The remaining notes are on the crystal's structure and ground state.", "In our runs, under 1% of the halogen-rich crystals that began from a measured structure were metals without moments. So the real crystal may distort, split its valences or take moments, and have a gap, though HSE06 seldom opened one in such a metal's own structure."]}, "run_times": {"this_property": ["r²SCAN+rVV10 single point with band energies, 5 runs (12 atoms, 96 k-points): from 38 s (bands at 74 k-points) to 63 s (bands at 320 k-points) on 16 vCPUs, summing to 3.9 min.", "BoltzTraP2, band interpolation and Boltzmann transport, 3 runs (12 atoms, 1 band): from 2 s (74 irreducible k-points) to 3 s (580 irreducible k-points) on 4 vCPUs (AMD EPYC), summing to 7 s.", "Together these used 63 vCPU-minutes."]}}